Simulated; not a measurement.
{"formula": "K3Y2NpS6", "space_group": "C2/m", "property": "refractive index and optical absorption", "method": {"name": "r²SCAN+rVV10 by independent particles, moved to HSE06's gap, without excitons, local fields, phonons or spin–orbit coupling", "program": "dft", "known_error": "We have no test on magnets, and in our tests on 54 other crystals with direct gaps over 1.2 eV, it missed the refractive index measured below the gap by 3% on average."}, "notes": ["In a magnet one shift for all transitions is crude, and those within an ion's own shell, which colour many such crystals, are missing. With Np, spin–orbit coupling could lower the edge by anything from almost nothing to about 1.2 eV, and no value from this spectrum is corrected for that. If p, d or f levels of Np form a band edge, spin–orbit coupling mixes them, which can brighten a weak or forbidden transition, though not one that parity forbids, and can shrink the spread between polarisations. r²SCAN+rVV10 misplaces the f levels of Np, so the transitions from or to them are unreliable.", "Spin–orbit coupling, which is left out, splits a partly filled f shell, and may change the gap and this spectrum markedly.", "The onsets share the error of HSE06's gap. We have no test on such magnets, and in our tests on four magnetic dioxides of actinides HSE06 missed the measured gap by 0.3 eV on average.", "The remaining notes are on the crystal's structure and ground state.", "A partly filled 5f shell has several states in r²SCAN, and a calculation can end in one that is up to 0.1 eV per atom above the lowest, with another gap and another ranking of the magnetic orders.", "The ground state's moments on neptunium are the spins alone, without the orbital moments that spin–orbit coupling brings. The real moments on neptunium, and their order, may be quite different, or they may vanish.", "r²SCAN puts the filled 5f levels of neptunium too high and the empty ones too low, so the real gap may be much wider than r²SCAN's.", "r²SCAN+rVV10 can choose the wrong magnetic order, or give one to a crystal that really has none."], "caution": "Some of these results are doubtful; see the notes after them.", "values": {"refractive_index_at_long_wavelengths": 2.18, "electronic_permittivity": 4.77, "refractive_index_at_589_nm": 2.42, "refractive_index_at_589_nm_by_polarisation": {"nearly perpendicular to the ab plane": 2.17, "at 29° from b": 2.42, "at 28° from a": 2.65}, "birefringence_at_long_wavelengths": 0.196, "birefringence_at_589_nm": 0.483, "abbe_number": null, "onset_of_direct_absorption_at_1_per_μm_eV": 2.17, "onset_above_band_gap_eV": 0.13, "onset_of_direct_absorption_at_10_per_μm_eV": 2.63, "direct_absorption_at_589_nm_per_μm": 0.038, "efficiency_of_an_ideal_solar_cell_0.5_μm_thick_by_direct_absorption_percent": 18.0}, "structure": {"cell": {"a": 7.049, "b": 12.194, "c": 7.639, "beta": 107.84}, "sites": [["K", "2a", 0, 0, 0], ["K", "4g", 0, 0.3338, 0], ["Y", "4h", 0, 0.1662, 0.5], ["Np", "2d", 0, 0.5, 0.5], ["S", "4i", 0.2289, 0, 0.7059], ["S", "8j", 0.2389, 0.3304, 0.7058]], "relaxed_in": "r²SCAN+rVV10", "starting_structure": "a calculated one from the Alexandria database"}, "ground_state": {"method": "r²SCAN+rVV10", "program": "dft", "energy_above_hull_meV_per_atom": 2, "magnetic_order": "antiferromagnetic"}, "notes_on_the_results": {"notes": ["Every transition is moved up by 0.99 eV, which makes the least direct gap 2.08 eV, as in HSE06. The band gap in HSE06 is 2.04 eV, and without phonons nothing is absorbed between the two.", "The transition across r²SCAN+rVV10's least direct gap is forbidden or nearly so: its Kane energy 2|p|²/m is under 0.01 eV. The first transition at that point whose mean Kane energy is 1 eV or more lies 2.26 eV higher.", "Some polarisation reaches 1 per μm at 2.14 eV, and at 2.42 eV all of them do, a spread of 0.27 eV. The first polarisation lies at 29° from a and the last at 34° from c, 89° apart.", "Up to 9 eV, the mean ε₂, smoothed by 0.1 eV, has peaks of 1.7 at 2.6 eV, 5.1 at 5.3 eV and 7.1 at 7.9 eV.", "Light of 589 nm lies above the direct gap, so the index there is the real part of a complex one, which we haven't tested and which can change fast with the wavelength. The mean index rises by 0.0916 from 656 to 486 nm, for an Abbe number of 15.6, which doesn't count, since the crystal absorbs at or near those wavelengths.", "Sunlight (AM1.5G) offers 13.7 mA/cm² above the band gap of 2.04 eV, of which a film 500 nm thick on a mirror, with no reflection at its front, absorbs 11.2. With only the radiative loss of a perfect absorber with that gap, a film's efficiency would be 18.0%."]}, "run_times": {"this_property": ["HSE06 single point with band energies, 2 runs (24 atoms, 18 k-points, bands at 7 k-points, spin-polarised): 28 to 37 min each on 32 vCPUs.", "PBEsol+U single point, 2 runs (24 atoms, 4 k-points, spin-polarised): 19 to 59 s each on 4 vCPUs (Intel Xeon).", "PBEsol+U single point (24 atoms, 4 k-points, spin-polarised): 1.9 min on 16 vCPUs (Intel Xeon).", "PBEsol+U search for the lowest filling of the orbitals (24 atoms, 4 k-points, spin-polarised, light settings): 2.4 min on 4 vCPUs (Intel Xeon).", "r²SCAN+rVV10 single point with independent-particle optics, with its SCF unconverged (24 atoms, 90 k-points, 157 empty bands, spin-polarised): 5.0 min on 16 vCPUs (AMD EPYC).", "r²SCAN+rVV10 single point with independent-particle optics (24 atoms, 90 k-points, 157 empty bands, k·p interpolation between the k-points, spin-polarised): 40 min on 32 vCPUs (Intel Xeon).", "r²SCAN+rVV10 single point with independent-particle optics (24 atoms, 90 k-points, 1 k-point for the optics, 81 empty bands, spin-polarised): 3.7 min on 16 vCPUs (AMD EPYC).", "Together these used 59 vCPU-hours."]}}